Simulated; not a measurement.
{"material": "amorphous Si₉Te₆₂Se₂₉", "nominal_atomic_percent": {"Se": 29.0, "Si": 9.0, "Te": 62.0}, "how_its_cells_were_made": "A learned potential (a NEP) cooled 6 melts of about 100 atoms (starting temperature 1200 K) at 0.7 K/ps, under 0.3 GPa, and another, PET-MAD, annealed them. VASP, in r²SCAN+rVV10 without spin, then relaxed each glass's atoms and volume at 0 K. The melts were cooled under a load, which was chosen to bring six trial glasses near their measured densities. So fast a quench leaves more disorder than a real glass has, and the composition may really crystallise or unmix.", "cell": "Number 6 of 6. One cell's values scatter about the glass's.", "atoms_in_the_cell": {"Se": 29, "Si": 9, "Te": 62}, "structure": {"method": "A learned potential's quench, last relaxed in r²SCAN+rVV10 by our DFT code.", "cubic_cell_side_angstrom": 15.013, "positions_angstrom": {"Se": [[14.13, 11.57, 10.42], [2.31, 3.91, 3.83], [2.3, 14.24, 13.06], [8.18, 10.83, 8.43], [1.9, 7.16, 12.48], [13.63, 8.96, 13.18], [6.09, 7.71, 12.88], [2.31, 0.81, 9.49], [1.42, 2.87, 12.39], [12.52, 7.38, 7.03], [10.89, 9.67, 10.81], [0.76, 4.52, 0.52], [5.11, 13.72, 11.43], [3.42, 2.18, 0.61], [10.63, 14.7, 13.83], [14.31, 7.95, 9.9], [2.39, 14.92, 3.52], [5.05, 0.33, 6.46], [4.9, 3.77, 6.6], [13.75, 5.18, 12.49], [8.33, 1.84, 6.17], [5.85, 2.66, 3.4], [14.8, 1.01, 0.27], [3.58, 10.21, 10.03], [13.91, 14.99, 11.67], [14.24, 12.54, 14.18], [8.68, 2.62, 12.01], [12.09, 12.72, 7.62], [10.31, 10.08, 14.89]], "Si": [[6.15, 2.1, 5.62], [2.66, 1.08, 11.72], [0.09, 14.55, 13.57], [13.27, 12.83, 12.11], [13.15, 9.58, 11.02], [14.65, 7.24, 12.04], [1.39, 2.51, 14.64], [2.74, 4.13, 1.6], [4.51, 4.21, 4.42]], "Te": [[8.58, 6.02, 6.51], [11.11, 12.85, 5.22], [4.55, 4.37, 10.24], [10.35, 7.44, 12.94], [10.48, 9.73, 7.95], [2.51, 9.67, 12.37], [8.32, 13.38, 8.75], [3.92, 9.75, 1.43], [4.9, 6.65, 3.86], [9.9, 3.87, 5.45], [3.67, 6.97, 9.57], [4.58, 12.0, 14.86], [11.76, 6.66, 4.63], [5.37, 7.32, 7.33], [8.04, 14.24, 2.06], [1.24, 9.7, 0.69], [1.67, 4.73, 8.93], [7.12, 9.78, 2.72], [7.22, 11.28, 14.49], [11.72, 6.34, 0.13], [11.73, 1.1, 4.69], [1.36, 8.0, 6.45], [4.74, 9.93, 6.69], [7.44, 3.0, 14.98], [2.65, 12.35, 8.97], [8.7, 5.6, 9.37], [1.6, 12.76, 2.33], [7.88, 7.07, 2.49], [7.9, 5.83, 12.84], [1.19, 11.89, 6.65], [0.91, 8.43, 3.4], [5.1, 4.42, 12.91], [14.15, 6.17, 3.27], [5.73, 13.02, 3.12], [13.93, 9.52, 6.79], [11.51, 3.19, 1.33], [2.94, 10.97, 4.31], [13.68, 14.77, 7.98], [11.6, 0.47, 1.98], [10.42, 10.12, 5.05], [10.41, 8.16, 1.78], [7.49, 10.09, 5.47], [0.67, 0.19, 5.41], [10.77, 12.55, 12.32], [7.05, 9.94, 12.08], [4.43, 5.96, 1.17], [8.93, 3.48, 2.24], [11.63, 5.27, 10.84], [11.29, 1.34, 8.47], [6.45, 13.26, 5.78], [8.42, 2.81, 9.41], [14.14, 2.41, 4.59], [12.48, 3.84, 8.5], [6.74, 0.25, 14.88], [11.04, 1.8, 12.49], [5.19, 1.41, 11.98], [10.91, 11.95, 1.57], [7.59, 13.31, 11.41], [13.17, 10.5, 2.4], [14.01, 12.75, 3.78], [0.38, 5.49, 6.52], [0.11, 2.28, 9.15]]}}, "density": {"method": "The volume that VASP's r²SCAN+rVV10 gave after the learned potential's quench.", "known_error": "It was about 4% under the measured density in 32 chalcogenide glasses and films.", "g_per_cm3": 5.13}, "thermal_conductivity": {"method": "Calculated by the harmonic theory of Allen and Feldman, in r²SCAN+rVV10 without spin, by our plane-wave PAW DFT code. That relaxed the cell's atoms again at its volume, to 0.003 eV/Å, and found its force constants by perturbation theory, at 300 eV and Γ. They were interpolated to 4×4×4 wavevectors, with the long-ranged forces of the Born charges. A mode's diffusivity sums its couplings to the others by the heat flux, and we gave that sum's delta function a Gaussian's standard deviation of 0.3 meV, which is four spacings of the lower half of the modes. The modes have Bose–Einstein statistics, and the structure is frozen at every temperature. Anharmonicity, the long free paths of sound waves, any electrons' heat and a film's interfaces are left out.", "known_error": "It usually reads low, and it failed its check on changes. For about 35 chalcogenide glasses and films at room temperature, it gave a median of about 0.75 of the measured value, and 0.6 to 1.15 for eight in ten. Most bulk selenides read about 0.7, as did Ge₂Sb₂Te₅, the best-measured film, while one laboratory's films and two Te-rich glasses mostly read high. It followed the changes among bulk Ge–Ga–Se glasses, but among like tellurides it did worse than assuming none. Other temperatures are unchecked, and many such glasses soften or crystallise below 600 K.", "at_300_k_w_per_m_k": 0.142, "along_x_y_and_z_at_300_k_w_per_m_k": [0.142, 0.146, 0.137], "by_temperature_w_per_m_k": {"100 K": 0.133, "150 K": 0.138, "200 K": 0.14, "250 K": 0.141, "300 K": 0.142, "400 K": 0.142, "500 K": 0.143, "600 K": 0.143}}, "dielectric_response": {"method": "Perturbation theory in r²SCAN+rVV10 by our DFT code, on one shifted k-point, with the ions' part from the harmonic modes at Γ. One soft mode can dominate that part in a cell.", "known_error": "These weren't checked against measurements, and defect levels in a quenched cell's gap can inflate them. In 99 chalcogenide cells the electronic constant was a median 6% above that of a method in VASP, and the static one 9%. In this cell, the program warned that the k-points may be too few for this response.", "electronic_dielectric_constant": 14.7, "static_dielectric_constant": 28.1, "mean_born_charges_e": {"Se": -1.27, "Si": 2.48, "Te": 0.24}}, "run_times": ["r²SCAN+rVV10 relaxation, perturbation theory with a field and Allen–Feldman sums in our DFT code (100 atoms): 3,181 s on 16 vCPUs (AMD EPYC)."]}